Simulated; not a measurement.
{"formula": "Cu2CdSiTe4", "space_group": "I-42m", "property": "surface energy and band edges", "of": {"face": "(1 1 0)", "termination": "half a plane of Cu, with Te at 0.17 Å beneath it as cut"}, "method": {"name": "r²SCAN+rVV10 on a slab, with HSE06 for the band edges that are marked so", "program": "dft", "known_error": "In our tests on ten faces, ionisation energies were on average 0.4 eV off in HSE06 and 0.8 in r²SCAN, and up to 1.1 and 1.7 too low (MgO), and seven faces' affinities 0.3 and 0.4 eV off on average, and up to 0.9 and 1.2; the surface energy is untested."}, "notes": ["The cut leaves half of one plane on each side, and a face that ends in a whole plane can have very different values.", "The cut breaks 7.8 Cu–Te (2.56 Å) and 3.9 Cd–Te (2.83 Å) bonds per nm², for the two new faces together.", "The slab is bare and stoichiometric. A learned potential (PET-OMat) chose its cut and starting positions, from which r²SCAN+rVV10 relaxed it, with its middle held. A reconstruction may have been missed.", "The remaining notes are on the crystal's structure and ground state.", "r²SCAN+rVV10 puts Cu's and Ag's filled d levels too high, so such a compound's gap is typically 0.6 to 1.1 eV too narrow, and can close.", "With spin–orbit coupling a gap in r²SCAN+rVV10 is usually too narrow, so it needn't be nearer the real one than the gap without."], "caution": "Some of these results are doubtful; see the notes after them.", "structure": {"cell": {"a": 6.117, "c": 11.784}, "sites": [["Cu", "4d", 0, 0.5, 0.25], ["Cd", "2a", 0, 0, 0], ["Si", "2b", 0, 0, 0.5], ["Te", "8i", 0.2299, 0.2299, 0.3651]], "relaxed_in": "r²SCAN+rVV10", "starting_structure": "a calculated one from the Materials Project", "slab": {"atoms": 40, "thickness_A": 21.6, "surface_cell": {"a": 7.31, "b": 7.31, "gamma": 107.4}}}, "values": {"surface_energy_J_per_m2": 0.66, "ionisation_energy_eV": 5.03, "electron_affinity_eV": 4.28, "ionisation_energy_hse06_eV": 5.43, "electron_affinity_hse06_eV": 4.14, "gap_at_face_eV": 0.75, "tensile_surface_stress_averaged_over_directions_N_per_m": 0.2, "outer_atoms_move_out_from_slab_middle_A": {"Cu": -0.71}}, "ground_state": {"method": "r²SCAN+rVV10", "program": "dft", "energy_above_hull_meV_per_atom": 6, "magnetic_order": "none"}, "notes_on_the_results": {"notes": ["Relaxing moves Cu atoms by up to 1.0 Å, so the values are of a face that has rearranged, and may no longer end as it was cut.", "The values leave out spin–orbit coupling, which takes the crystal's gap from 0.75 to 0.58 eV, and can move both band edges.", "Another cut of this face gives 0.6 J/m², as the mean of its two sides."]}, "run_times": {"this_property": ["The learned potential PET-OMat, first guess at the structure, which DFT may not use (8 atoms): 10 s on 4 vCPUs (AMD EPYC).", "The learned potential PET-OMat, screening and relaxations of candidate slabs, 3 runs (at most 128 atoms): from 43 s (1 face) to 3.1 min (12 faces) on 16 vCPUs (Intel Xeon), summing to 5.0 min.", "r²SCAN+rVV10 relaxation in a fixed cell, 11 runs (cell with vacuum): from 88 s (24 atoms, 25 k-points, 3 steps) to 30 min (64 atoms, 8 k-points, 4 steps) on 16 vCPUs (AMD EPYC), summing to 2.1 h.", "r²SCAN+rVV10 single point, 19 runs: from 29 s (24 atoms, 9 k-points, cell with vacuum) to 14 min (64 atoms, 12 k-points, cell with vacuum) on 16 vCPUs, summing to 81 min.", "r²SCAN+rVV10 single point, 5 runs: from 17 s (8 atoms, 128 k-points) to 67 s (24 atoms, 9 k-points, cell with vacuum) on 4 vCPUs (AMD EPYC), summing to 3.5 min.", "r²SCAN+rVV10 single point (64 atoms, 40 k-points, cell with vacuum): 9.9 min on 32 vCPUs (AMD EPYC).", "r²SCAN+rVV10 single point with band energies, 4 runs (cell with vacuum): from 3.5 min (40 atoms, 16 k-points, bands at 20 k-points) to 31 min (64 atoms, 12 k-points, bands at 17 k-points) on 16 vCPUs (AMD EPYC), summing to 53 min.", "r²SCAN+rVV10 single point with band energies, 2 runs (8 atoms, bands at 1 k-point): 11 s (75 k-points) and 12 s (5×5×5 k-mesh) on 4 vCPUs (AMD EPYC).", "HSE06 single point with band energies (8 atoms, 75 k-points, bands at 3 k-points): 56 s on 16 vCPUs (AMD EPYC).", "HSE06 single point, 3 runs (24 atoms, 9 k-points, cell with vacuum): 4.6 to 13 min each on 16 vCPUs (AMD EPYC), summing to 23 min.", "HSE06 single point, 2 runs (48 atoms, 6 k-points, cell with vacuum): 33 min to 3.1 h each on 32 vCPUs (AMD EPYC).", "Together these used 199 vCPU-hours.", "These runs were for 5 cuts of its faces together."]}}